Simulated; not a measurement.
{"formula": "K3CeCl6", "space_group": "R-3", "property": "effective masses", "method": {"name": "r²SCAN+U without spin–orbit coupling or phonons, as the bare bands' conductivity masses, averaged over each edge's carriers at 300 K", "program": "The DFT code and BoltzTraP2 26.3.1", "known_error": "Our tests don't cover masses that fail their checks, or that are from a gap under 0.1 eV."}, "notes": ["Carrier masses, by BoltzTraP2 on the DFT code's bands in r²SCAN+U without spin–orbit coupling, whose gap is 2.13 eV. They are averaged over the carriers in all of a band edge's valleys at 300 K, with one relaxation time. Below, k is in the reciprocal axes of the conventional cell. The figures in these notes are only a guide, and aren't given as values.", "Values are capped at 50 mₑ. A heavier mass is only rough, and the interpolation's noise can make it far too light.", "These masses can depend strongly on the U, and with the same U two codes differed by a quarter in one of our tests. Real carriers in such a crystal may hop as small polarons, which are left out.", "The remaining notes are on the crystal's structure and ground state.", "In our tests on UO₂, CeO₂ and CeF₃, the gap in r²SCAN+U was about 1 to 3 eV too narrow (against the measured gaps in Chen and Kaltsoyannis, J. Phys. Chem. C 126, 11426, 2022; Lukens et al., Chemical Science, 2023; and Itoh et al., Journal of Luminescence, 2009).", "r²SCAN+U can choose the wrong magnetic order, or give one to a crystal that really has none."], "caution": "Some of these results are doubtful; see the notes after them.", "values": {"electron_mass_mₑ": null, "hole_mass_mₑ": null}, "structure": {"cell": {"a": 12.77, "c": 15.107}, "sites": [["K", "18f", 0.0469, 0.2711, 0.2033], ["Ce", "3a", 0, 0, 0], ["Ce", "3b", 0, 0, 0.5], ["Cl", "18f", 0.0232, 0.1946, 0.402], ["Cl", "18f", 0.0304, 0.186, 0.8895]], "relaxed_in": "r²SCAN+U (U = 1 eV on Ce)", "starting_structure": "a calculated one from the Alexandria database"}, "ground_state": {"method": "r²SCAN+U", "program": "dft", "energy_above_hull_meV_per_atom": 30, "magnetic_order": "ferromagnetic", "kind_of_order_is_decided_in_this_method": false}, "notes_on_the_results": {"notes": ["Electrons, whose edge lies at the zone-boundary point k = (0.5, 0.5, 0): 1200 mₑ in the ab plane and 1400 along c, with a harmonic mean of 1200. Their density-of-states mass, that of one band with both spins which would hold as many carriers as all their valleys do, is 24.4 mₑ. At the edge's own wavevector, the next band of its spin lies 0.01 eV higher. Among the states within 0.1 eV of the edge, that vertical distance falls to zero. The other spin's edge lies about 0.83 eV higher.", "Holes, whose edge lies at the zone-boundary point k = (0, 1, 0.5): over 100000 mₑ in all directions. Their band comes within 0.02 eV of that edge at the zone-boundary point k = (0.5, 0.5, 0), where the gap counts as direct. Their density-of-states mass, that of one band with both spins which would hold as many carriers as all their valleys do, is 15.9 mₑ. At the edge's own wavevector, the next band of its spin lies 0.05 eV lower. Among the states within 0.1 eV of the edge, that vertical distance is no smaller. The other spin's edge lies about 2.34 eV lower.", "The interpolation failed our checks on a uniform k-mesh of 81 points, so these masses are from one of 35,152, with any finer points near the band edges.", "These masses aren't settled, since they fail our usual checks: the holes' interpolated slopes are too far from the calculated ones.", "The remaining notes are on the crystal's structure and ground state.", "The magnetic order is undecided, since the lowest states are too close to rank with confidence. The spins lie 7.6 Å or more apart and hardly couple, so they would be paramagnetic at all but the lowest temperatures."]}, "run_times": {"this_property": ["r²SCAN+U single point with band energies, 53 runs (20 atoms, 128 k-points, spin-polarised): from 75 s (bands at 1 k-point) to 10 min (bands at 371 k-points) on 16 vCPUs (Intel Xeon), summing to 4.9 h.", "BoltzTraP2, band interpolation and Boltzmann transport, 5 runs (20 atoms, 8 bands): from 3 s (15 irreducible k-points) to 12 s (813 irreducible k-points) on 4 vCPUs, summing to 25 s.", "BoltzTraP2, band interpolation and Boltzmann transport, 2 runs (20 atoms, 8 bands): 51 s (2,623 irreducible k-points) and 5.9 min (6,695 irreducible k-points) on 32 vCPUs.", "Together these used 82 vCPU-hours."]}}